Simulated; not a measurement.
{"formula": "NbFePt14", "space_group": "P4/mmm", "property": "magnetic ground state among collinear orders", "method": {"name": "r²SCAN", "program": "dft", "known_error": "On metals of V to Ni other than oxides and halides in our tests, it told rightly whether a magnet has a net moment or is an antiferromagnet in 82 of 96, made strong magnets' net moments 14% too large on average, and gave moments to 13 of 22 that have no magnetic order. Its competing phases and elements may have used any of our builds. Put on one zero, their energies agreed within 0.13 meV per atom in nine of ten, but about one magnetic run in fifty ended in another state."}, "notes": ["The moments are spins alone, and a site's is that within a sphere whose radius is about 0.4 of its atom's shortest bond.", "A label such as Pt5 counts that element's sites, in the structure's order.", "The values with spin–orbit coupling rest on a further run, with no atom moved and the spins started along c. All the others leave it out.", "r²SCAN puts the magnetic metals Cr, Fe and Co too low in energy beside many of their compounds, so one that has been made can seem unstable, most of all where that element is among its competing phases.", "Plain r²SCAN's moments in the antiferromagnetic metals that we tested were about right where the measured ones are large, but 1 to 2 μB too high where those are about 2 μB or less. Plain r²SCAN also gives moments, small or large, to many metals that have no magnetic order."], "caution": "Some of these results are doubtful; see the notes after them.", "values": {"magnetic_order": "antiferromagnetic", "kind_of_order_is_decided_in_this_method": true, "net_moment_μB_per_formula_unit": 0.0, "site_moments_μB": {"Fe": [3.6, -3.6], "Pt5": [0.06, -0.06]}, "with_spin_orbit": {"sizes_of_spin_moments_μB": {"Fe": 3.57}}, "without_it_on_the_same_k_points": {"sizes_of_spin_moments_μB": {"Fe": 3.6}}, "list_of_orders": [{"order": "the ground state's order (spins opposed in all of the Fe–Fe pairs at 5.56 Å and all at 7.88 Å)", "energy_meV_per_magnetic_atom": -14.2}, {"order": "spins opposed in all of the Fe–Fe pairs at 5.56 Å and none at 7.88 Å", "energy_meV_per_magnetic_atom": -2.5}, {"order": "spins opposed in half of the Fe–Fe pairs at 5.56 Å and none at 7.88 Å", "energy_meV_per_magnetic_atom": -1.1}, {"order": "parallel spins", "energy_meV_per_magnetic_atom": 0}]}, "structure": {"cell": {"a": 5.549, "c": 7.915}, "sites": [["Nb", "1a", 0, 0, 0], ["Fe", "1c", 0.5, 0.5, 0], ["Pt", "1b", 0, 0, 0.5], ["Pt", "1d", 0.5, 0.5, 0.5], ["Pt", "2e", 0, 0.5, 0.5], ["Pt", "2f", 0, 0.5, 0], ["Pt", "8r", 0.2509, 0.2509, 0.2423]], "relaxed_in": "r²SCAN", "starting_structure": "a calculated one from the Alexandria database"}, "ground_state": {"method": "r²SCAN", "program": "dft", "energy_above_hull_meV_per_atom": 40}, "notes_on_the_results": {"notes": ["By their coarse meshes of k-points, the list's energies can be several meV off.", "Spins are opposed in all of the Fe–Fe pairs at 5.55 Å and in none at 7.85 Å. The spins form alternating (111) layers, 3.5 Å apart.", "This is the lowest state found from seven collinear starts. The list's distances and energies, per Fe, are from rougher runs with fewer k-points, on the structure relaxed from parallel spins. With the two compared states relaxed and with the full k-points, this state lies 15.0 meV per Fe below parallel spins. The list leaves out further states, from +4.1 up."]}}